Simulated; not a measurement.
{"formula": "Ca4Pd2Au3", "space_group": "P-3m1", "property": "relaxed structure and formation energy", "method": {"name": "r²SCAN", "program": "dft", "known_error": "On alloys and other crystals with few anions or none in our tests, it missed measured formation enthalpies by 0.05 eV per atom and volumes by 1.5% on average. Its competing phases and elements may have used any of our builds. Put on one zero, their energies agreed within 0.13 meV per atom in nine of ten, but about one magnetic run in fifty ended in another state."}, "notes": ["A learned potential took the relaxation's first steps, and DFT finished it. No distortion of lower symmetry was looked for, except any that an order of spins or orbitals brings, so the crystal may be unstable against one.", "The values with spin–orbit coupling rest on a further run, with no atom moved. All the others leave it out.", "The hull is built from a list of measured and predicted phases of these elements, in the same method. Most of those were relaxed by a learned potential and then loosely by DFT, which in a few left the potential's cell as it was.", "In our tests the cohesive energies of 22 transition metals missed by 0.4 eV per atom on average, and a compound carries its elements' errors in proportion.", "The states at the Fermi level are averaged over about 0.1 eV.", "A label such as Ca1 counts that element's sites, in the structure's order.", "The formation energy is relative to fcc Ca, fcc Pd (ferromagnetic in r²SCAN, unlike the real metal; the moments lower that metal by about 10 meV per Pd atom) and fcc Au.", "Our list of phases has no other structure of this formula, so none was compared."], "structure": {"cell": {"a": 4.877, "c": 9.62}, "sites": [["Ca", "2c", 0, 0, 0.3322], ["Ca", "2d", "1/3", "2/3", 0.1133], ["Pd", "2d", "1/3", "2/3", 0.7938], ["Au", "1a", 0, 0, 0], ["Au", "2d", "1/3", "2/3", 0.4969]], "relaxed_in": "r²SCAN", "before_relaxation": {"source": "a calculated one from the Alexandria database", "space_group": "P-3m1", "cell": {"a": 4.939, "c": 9.571}, "sites": [["Ca", "2c", 0, 0, 0.3309], ["Ca", "2d", "1/3", "2/3", 0.114], ["Pd", "2d", "1/3", "2/3", 0.792], ["Au", "1a", 0, 0, 0], ["Au", "2d", "1/3", "2/3", 0.4877]]}}, "values": {"formation_energy_eV_per_atom": -0.694, "energy_above_hull_meV_per_atom": 113, "cohesive_energy_eV_per_atom": 3.67, "band_gap_eV": 0.0, "states_at_fermi_level_per_eV_per_atom": 0.36, "unenhanced_sommerfeld_coefficient_mJ_per_K2_per_mol_of_atoms": 0.84, "density_g_per_cm3": 8.08, "volume_Å3_per_atom": 22.02, "magnetic_order": "none", "formation_energy_with_spin_orbit_eV_per_atom": -0.693, "band_gap_with_spin_orbit_eV": 0.0, "states_at_fermi_level_with_spin_orbit_per_eV_per_atom": 0.37, "dimensions_of_bonding": 3, "is_polar": false, "nearest_neighbours_Å": {"Au–Au": 2.82, "Pd–Au": 2.86, "Ca–Pd": 2.95, "Ca–Au": 3.02}, "neighbours": {"Ca1": "3 Pd at 3.07 Å, 7 Au (1 at 3.20, 3 at 3.23 and 3 at 3.26 Å) and 4 Ca (1 at 3.23 and 3 at 3.52 Å)", "Ca2": "4 Pd (3 at 2.95 and 1 at 3.07 Å), 4 Au (3 at 3.02 and 1 at 3.69 Å) and 6 Ca (3 at 3.52 and 3 at 3.56 Å)", "Pd": "4 Au (1 at 2.86 and 3 at 3.44 Å) and 7 Ca (3 at 2.95 and 4 at 3.07 Å)", "Au1": "8 Ca (6 at 3.02 and 2 at 3.20 Å) and 6 Pd at 3.44 Å", "Au2": "3 Au at 2.82 Å, 1 Pd at 2.86 Å and 7 Ca (3 at 3.23, 3 at 3.26 and 1 at 3.69 Å)"}, "lowest_mixture_of_other_formulas": [{"formula": "CaAu", "space_group": "P2_1/m", "share_of_atoms": 0.667, "formation_energy_eV_per_atom": -0.853, "structure_is_by_analogy": true}, {"formula": "CaPd2", "space_group": "Fd-3m", "share_of_atoms": 0.333, "formation_energy_eV_per_atom": -0.716, "structure_is_from": "the Materials Project"}], "energy_above_that_mixture_meV_per_atom": 113}, "notes_on_the_results": {"notes": ["No lower state came from starting with parallel spins."]}, "run_times": {"relaxation_and_ground_state": ["The learned potential PET-MAD, first guess at the structure, which DFT may not use (9 atoms): 10 s on 4 vCPUs (Intel Xeon).", "r²SCAN single point, 5 runs (9 atoms): from 13 s (196 k-points, light settings) to 26 s (500 k-points) on 4 vCPUs (Intel Xeon), summing to 94 s.", "r²SCAN relaxation (9 atoms, 243 k-points, 5 steps): 13 s on 16 vCPUs (AMD EPYC).", "r²SCAN single point with band energies (9 atoms, 243 k-points, bands at 139 k-points): 17 s on 16 vCPUs (Intel Xeon).", "r²SCAN single point with density of states (9 atoms, 108 k-points, 864-point k-mesh for the density of states): 26 s on 4 vCPUs (Intel Xeon).", "r²SCAN+SOC single point with density of states (9 atoms, 108 k-points, 864-point k-mesh for the density of states): 17 s on 16 vCPUs (AMD EPYC).", "Together these used 21 vCPU-minutes."]}}